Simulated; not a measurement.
{"formula": "V3CoNi2", "space_group": "P4/mmm", "property": "optical response and colour of a metal", "method": {"name": "r²SCAN", "program": "dft", "known_error": "In our tests on 21 metals, its reflectance near 633 nm missed the measured one by 4 percentage points in the median, but by 19 to 28 in copper, TiN and AuAl₂, and in an earlier test by 38 in VN."}, "notes": ["The spectrum is that of independent particles, without local fields or spin–orbit coupling. The free electrons' damping isn't calculated, but taken as 0.1 eV. The transitions between bands are smeared by 0.1 eV, and their lifetimes, which would smooth peaks and dips, are left out.", "A reflectance is a flat surface's at normal incidence, and the colour is that of its mirror reflection in daylight. They and ε are means over polarisations. The film is free-standing and has that mean ε, and the sunlight is AM1.5G. The sphere is far smaller than the wavelength, and a value for a range is a mean over photon energy. The dip is the lowest clear local minimum from 390 to 750 nm, and its place is only rough.", "These are the figures of the magnetic order that is given, and can change much with that order. The plasma energy and colour can be far off if the moments are false.", "The lowest plasmon is taken as the first energy at which ε₁ rises through zero with an ε₂ under 2, or under 5 if that zero is sharp. The strongest peak of energy loss can lie far higher. Over 8 eV ε₁ often grazes zero, so the plasmon can be many eV wide, and another zero could have counted. Its energy hasn't been tested against measurement.", "The remaining notes are on the crystal's structure and ground state.", "r²SCAN puts the magnetic metals Cr, Fe and Co too low in energy beside many of their compounds, so one that has been made can seem unstable, most of all where that element is among its competing phases.", "r²SCAN can give a metal moments that are too large, or that the real one lacks, and can choose the wrong order."], "values": {"unscreened_plasma_energy_of_free_electrons_eV": 5.0, "least_unscreened_plasma_energy_over_polarisations_eV": 3.59, "polarisation_of_plasmon_and_onset": "across c", "lowest_plasmon_eV": 14.42, "interband_onset_eV": null, "reflectance_percent": {"450 nm": 59, "550 nm": 59, "633 nm": 60, "650 nm": 60}, "permittivity_at_633_nm": {"ε1": -0.58, "ε2": 30}, "dip_in_reflectance": {"wavelength_nm": 440, "reflectance_percent": 59}, "interband_ε2": {"0.5 eV": 64, "0.75 eV": 51, "1 eV": 50, "1.25 eV": 43, "1.5 eV": 37, "2 eV": 29, "3 eV": 23, "5 eV": 9.7}, "plasmonic_quality_−ε1/ε2_at_633_nm": 0.02, "colour_CIELAB": {"L*": 82, "a*": 0, "b*": 0, "C*": 0}, "sunlight_absorbed_by_an_opaque_piece_percent": 35, "daylight_through_a_10_nm_film_percent": 15, "width_of_hyperbolic_range_eV": 0.0, "absorption_of_a_small_sphere_in_water_um2_per_um3": {"400 to 700 nm": 10, "700 to 1350 nm": 3.8}, "mean_interband_ε2_from_800_to_2500_nm": 47}, "structure": {"cell": {"a": 2.527, "c": 10.897}, "sites": [["V", "1a", 0, 0, 0], ["V", "2g", 0, 0, 0.3388], ["Co", "1d", 0.5, 0.5, 0.5], ["Ni", "2h", 0.5, 0.5, 0.168]], "relaxed_in": "r²SCAN", "starting_structure": "a calculated one from the Alexandria database"}, "ground_state": {"method": "r²SCAN", "program": "dft", "energy_above_hull_meV_per_atom": 59, "magnetic_order": "antiferromagnetic"}, "notes_on_the_results": {"notes": ["The free electrons' plasma energy is 5.00 eV (5.6 across c and 3.6 along c). The plasmon is given for light polarised across c, where the crystal conducts best. With the transitions between bands, the lowest plasmon lies at 14.42 eV, where that polarisation's ε₁ rises through zero and ε₂, with the free electrons' part, is 1.2.", "Up to 8 eV, the mean ε₂ of the transitions between bands has a local peak of 4.8 at 7.0 eV. For light polarised across c, the ε₂ of the transitions between bands is already over 1 at 0.3 eV, the lowest energy that is looked at, so no onset is given. A clear window, in which it stays under 1 just above the plasmon, is looked for only where the plasmon lies under 5 eV.", "At 633 nm, by axis, ε is −3.0 + 31i across c and 4.3 + 26i along c. Depending on the polarisation, it reflects 62% across c and 56% along c, a contrast of 7 points by the unrounded values.", "The absorption of a small sphere of it in water has no strong, clear peak between 0.5 and 5 eV, but rises to 51 μm² per μm³ by 5 eV. The sphere's plasmon needs ε₁ near −3.5 and a small ε₂.", "From 1.26 eV to 3.08 eV, ε₁ is negative for one polarisation and positive for another. But to count as hyperbolic it has to be larger in size than ε₂ in both, and no such range is 0.05 eV wide. Within that stretch it comes nearest at 1.80 eV, where ε is −4.7 + 30i across c and 3.8 + 25i along c."]}, "run_times": {"this_property": ["r²SCAN single point with independent-particle optics (12 atoms, 675 k-points, 202 bands, k·p interpolation between the k-points, spin-polarised): 2.8 min on 16 vCPUs (Intel Xeon)."]}}